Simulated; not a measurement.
{"formula": "MnSe2", "space_group": "Pa-3", "property": "refractive index and optical absorption", "method": {"name": "r²SCAN by independent particles, moved to HSE06's gap, without excitons, local fields, phonons or spin–orbit coupling", "program": "dft", "known_error": "We have no test on magnets, and in our tests on 54 other crystals with direct gaps over 1.2 eV, it missed the refractive index measured below the gap by 3% on average."}, "notes": ["In a magnet one shift for all transitions is crude, and those within an ion's own shell, which colour many such crystals, are missing. Its magnetic order, with its orbitals, has less symmetry than the given structure, and so adds to any difference between polarisations. Domains, or warmth, would average that part out.", "The onsets share the error of HSE06's gap. In our tests on eight chalcogenides of divalent manganese, HSE06 missed the measured gap by 0.3 eV on average, and was about 1 eV too narrow in the one oxide.", "The remaining notes are on the crystal's structure and ground state.", "A real form can lie above another if it is made at high pressure or temperature. DFT can also misrank two forms, as r²SCAN puts rutile above anatase, and hcp Co above bcc.", "r²SCAN can choose the wrong magnetic order, or give one to a crystal that really has none."], "caution": "Some of these results are doubtful; see the notes after them.", "values": {"refractive_index_at_long_wavelengths": 3.04, "electronic_permittivity": 9.22, "refractive_index_at_589_nm": 3.75, "abbe_number": null, "onset_of_direct_absorption_at_1_per_μm_eV": 1.87, "onset_above_band_gap_eV": 0.26, "onset_of_direct_absorption_at_10_per_μm_eV": 2.0, "direct_absorption_at_589_nm_per_μm": 13, "efficiency_of_an_ideal_solar_cell_0.5_μm_thick_by_direct_absorption_percent": 21.1}, "structure": {"cell": {"a": 6.407}, "sites": [["Mn", "4a", 0, 0, 0], ["Se", "8c", 0.3924, 0.3924, 0.3924]], "relaxed_in": "r²SCAN", "starting_structure": "a measured one from the Crystallography Open Database"}, "ground_state": {"method": "r²SCAN", "program": "dft", "energy_above_hull_meV_per_atom": 47, "magnetic_order": "antiferromagnetic"}, "notes_on_the_results": {"notes": ["Every transition is moved up by 0.85 eV, which makes the least direct gap 1.87 eV, as in HSE06. The band gap in HSE06 is 1.61 eV, and without phonons nothing is absorbed between the two.", "The transition across r²SCAN's least direct gap is weak: its Kane energy 2|p|²/m is 0.54 eV, as a mean over polarisations. Several states lie at each end, and the Kane energy is summed over those at one end. The first transition at that point whose mean Kane energy is 1 eV or more lies 0.62 eV higher.", "The polarisations' onsets lie close together: their spread, from where one reaches 1 per μm to where all do, is 0.02 eV.", "Up to 9 eV, the mean ε₂, smoothed, has peaks of 9.9 at 2.6 eV, 9.2 at 3.1 eV, 8.7 at 6.1 eV and 8.4 at 7.4 eV.", "Light of 589 nm lies above the direct gap, so the index there is the real part of a complex one, which we haven't tested and which can change fast with the wavelength. The mean index doesn't rise from 656 nm to 486, where it is 3.87 and 3.79, so it has no Abbe number.", "Sunlight (AM1.5G) offers 25.2 mA/cm² above the band gap of 1.61 eV, of which a film 500 nm thick on a mirror, with no reflection at its front, absorbs 17.6 by direct transitions. With only the radiative loss of a perfect absorber with that gap, a film's efficiency would be 21.1%.", "The order of its spins splits polarisations that the given structure makes alike, so the spread of the onsets is unsure, and the birefringence may owe something to that order.", "The remaining notes are on the crystal's structure and ground state.", "The crystal lies 47 meV per atom above another structure of this formula, one from our own calculations in space group P-3m1.", "In rougher runs, whose k-points may differ, another magnetic order has nearly the lowest one's energy, and a gap in r²SCAN that is about 0.4 eV narrower.", "In its magnetic order, a distortion shifts atoms by up to 0.01 Å, which is averaged out in the structure that is given.", "Without a U, the gap in r²SCAN of a compound with moments on an open d shell can be several times too narrow."]}, "run_times": {"this_property": ["HSE06 single point with band energies (24 atoms, 18 k-points, bands at 8 k-points, spin-polarised): 1.8 min on 32 vCPUs (AMD EPYC).", "r²SCAN single point with independent-particle optics, 2 runs (24 atoms, 64 k-points, spin-polarised): 65 s (1 k-point for the optics, 75 empty bands) and 25 min (139 empty bands) on 16 vCPUs (AMD EPYC).", "Together these used 8.0 vCPU-hours."]}}